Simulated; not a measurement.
{"material": "amorphous SiO₂/largely crystalline HfO₂ with an oxide layer of 50% Al and 50% Lu", "family": "dipole layers between amorphous silica and largely crystalline hafnia", "design": {"dopant": "Al", "codopant": "Lu", "share": 50}, "added_cations_1e14_per_cm2": {"Al": 3.63, "Lu": 3.63}, "method": "Learned potentials made this structure. NEP89 quenched the two films, and PET-MAD relaxed them, and then, with every mass set to 25 u, melted the middle of the stack at 5000 K, held it at 3200 K for 4.5 ps, cooled it to 1400 K in 9 ps and then to 100 K, and relaxed it. r²SCAN at 500 eV (PAW, Γ point, dipole correction) then relaxed it for up to 12 steps, towards 0.12 eV/Å. Atoms tagged 0 stayed where the potentials put them, and those tagged 2 moved as one body. The undoped stacks' and crystalline oxides' values were calculated beforehand in the DFT code, with the same PAW files. A threshold shift is the vacuum step of a blank, which is the same stack with a layer of HfO₂, less this stack's.", "check_against_measurements": "This method missed its check: for six elements, differences between mean shifts were 0.32 V off, where 0.25 was allowed and predicting no change gives 0.44. That supports a large change's direction, and not its size. The other quantities are unchecked. Measured with Al alone, in other stacks: +40 mV for each 10¹⁴/cm² (Suarez-Segovia et al., IEEE Electron Device Letters), and +0.12 V for 0.56 nm of its oxide (Zheng et al., IEEE Transactions on Electron Devices, 2022). No measured shift was compared for Lu.", "limits": "There is no silicon channel, gate metal or fixed charge, and the layer was put at the interface by hand. The potentials have no explicit long-range electrostatics. PET-MAD's energies favour large dipoles more than r²SCAN's do, so it probably exaggerates differences between layers. The slab's free faces can set its gap. The melt's height is fixed by an assumed volume for each oxide, which the added thickness mostly repeats.", "note": "This is one small glass. Its step scatters from glass to glass by 0.6 to 1.2 V, depending on the layer, so only the mean of many is a prediction. A state's shares are as the DFT code divides it among the atoms, and another division would give other shares.", "zero_of_the_shifts": "The blank only adds HfO₂ to HfO₂, which should shift nothing, yet its vacuum step lies 0.26 ± 0.05 V from that of the stack with no layer, for an unknown cause. So the zero of these shifts is unsure by about that much, and those from the blank were mostly more negative than the measured ones. This layer's mean shift is negative from the blank and positive from the stack with no layer, so the calculation doesn't show which way it moves a threshold.", "threshold_shift_of_all_cells_V": {"mean": -0.135, "standard_error": 0.084, "cells": 128, "mean_from_the_stack_with_no_layer": 0.13}, "r2SCAN": {"vacuum_step_hafnia_less_silica_eV": -0.948, "slab_gap_eV": 4.384, "highest_filled_state_shares": {"O": 0.95, "Si": 0.0, "Hf": 0.05, "Al": 0.0, "Lu": 0.0}, "lowest_empty_state_shares": {"O": 0.61, "Si": 0.05, "Hf": 0.14, "Al": 0.04, "Lu": 0.16}, "threshold_shift_V": -0.051, "largest_force_left_eV_per_angstrom": 0.069, "dopants": {"Al": {"effective_coordination_number": 3.91, "oxygen_bond_angstrom": 1.759, "share_of_its_oxygens_on_Si": 0.33, "share_of_its_oxygens_on_Hf": 0.53}, "Lu": {"effective_coordination_number": 4.82, "oxygen_bond_angstrom": 2.168, "share_of_its_oxygens_on_Si": 0.32, "share_of_its_oxygens_on_Hf": 0.68}}, "Si_O_Si_bridges": 43, "oxygens_on_one_Si": 10, "O_O_bonds": 0}, "structure_from_the_learned_potentials": {"cell_angstrom": [10.5, 10.5, 29.0], "elements": "O O Si Si Si Si O Si O O O Si O O O O O O O O Si Si Si Si O O O O O O O Si O O O O O O Si O Si O O O Si Si Si Si O O Si Si Si O O O Si O O O O O O Si Si Si O O O O O O Hf O O O Hf O Hf O O Hf Hf O Hf O O O O Hf O Hf Hf O O O O O O O O O O O O O O O O Hf O O Hf Hf O Hf O O O O Hf Hf Hf O Hf Hf Hf Hf O O O O O O Hf O O O O Hf Hf O O Hf O O Al Lu O Lu Al Lu O Al O O Al O O O O O Lu O", "tags": "01000011111001110101001001000010001001101101101111101111101100010011000011211122222122212221112211222121211111121222211212121221121122211211212111111111111111111111", "positions_angstrom": [[1.488, 1.186, 7.12], [3.339, 1.408, 9.937], [5.208, 3.607, 6.464], [2.001, 6.512, 8.685], [0.108, 1.765, 7.814], [2.524, 10.424, 6.894], [0.272, 3.815, 11.353], [8.386, 1.142, 12.146], [1.604, 1.693, 11.861], [2.001, 5.217, 15.705], [7.129, 2.164, 12.05], [10.142, 4.735, 8.114], [2.964, 9.984, 8.413], [10.078, 8.755, 9.774], [4.684, 9.584, 10.449], [3.091, 8.355, 15.672], [0.076, 7.246, 5.32], [7.798, 8.613, 11.08], [6.92, 10.474, 6.332], [3.282, 5.098, 12.82], [5.449, 0.636, 6.666], [6.545, 5.991, 6.606], [4.498, 5.488, 11.834], [3.738, 6.014, 6.329], [5.057, 3.62, 8.08], [6.675, 3.819, 10.057], [7.717, 6.801, 5.85], [5.443, 2.107, 5.987], [2.614, 6.814, 5.496], [1.752, 9.341, 5.962], [1.908, 7.362, 10.101], [5.653, 4.68, 9.144], [9.348, 0.839, 7.305], [1.266, 7.563, 7.689], [5.77, 4.58, 12.42], [9.539, 5.99, 7.294], [3.376, 6.123, 7.914], [3.316, 9.137, 12.725], [9.587, 4.853, 11.032], [9.103, 8.836, 6.435], [4.685, 8.118, 16.009], [0.566, 1.662, 9.389], [10.342, 3.314, 7.334], [9.667, 1.862, 12.808], [6.927, 3.737, 11.645], [9.23, 7.217, 6.25], [1.78, 1.11, 10.368], [7.47, 8.878, 12.645], [4.486, 5.122, 10.217], [9.224, 4.632, 9.457], [0.535, 2.726, 12.502], [4.172, 0.146, 9.291], [4.587, 8.717, 11.873], [8.322, 4.46, 11.975], [9.986, 6.31, 11.537], [0.5, 8.591, 12.223], [0.949, 8.601, 10.637], [7.96, 9.428, 8.53], [1.673, 10.02, 10.537], [8.719, 0.452, 10.7], [6.523, 4.466, 6.038], [3.907, 4.44, 5.901], [3.986, 0.092, 6.146], [8.642, 9.463, 9.991], [1.427, 7.761, 6.072], [8.323, 10.082, 7.103], [3.457, 3.294, 15.335], [4.708, 7.097, 11.733], [5.176, 6.732, 6.139], [1.083, 5.178, 8.725], [6.45, 5.825, 8.256], [5.37, 0.556, 8.286], [7.555, 1.683, 19.501], [5.749, 5.561, 19.987], [7.538, 4.227, 21.857], [9.217, 5.346, 16.209], [5.786, 9.482, 18.342], [9.242, 0.362, 19.933], [7.539, 8.008, 23.236], [0.544, 6.762, 21.655], [4.039, 4.233, 21.867], [5.79, 5.344, 22.141], [4.037, 8.011, 23.242], [0.646, 5.31, 18.047], [5.789, 0.1, 22.149], [0.539, 4.232, 21.867], [9.289, 1.462, 23.629], [5.791, 0.301, 19.973], [2.288, 1.467, 23.636], [4.039, 2.763, 23.26], [5.789, 1.464, 23.627], [0.656, 6.852, 19.491], [7.553, 7.052, 19.547], [2.329, 2.799, 19.15], [2.289, 9.16, 23.673], [2.289, 3.912, 23.68], [9.222, 5.516, 19.919], [3.89, 5.199, 18.124], [9.285, 3.908, 23.678], [0.542, 9.486, 21.857], [4.031, 1.514, 21.674], [9.417, 7.994, 19.607], [2.287, 6.717, 23.62], [5.716, 2.773, 19.788], [7.537, 1.51, 21.671], [7.476, 8.285, 17.853], [0.514, 7.967, 17.334], [5.75, 8.071, 19.797], [7.559, 3.138, 18.071], [5.761, 4.228, 18.385], [7.396, 5.658, 18.045], [4.027, 6.762, 21.656], [0.43, 6.329, 16.143], [0.541, 8.009, 23.241], [5.791, 9.155, 23.668], [2.289, 0.105, 22.154], [7.539, 9.482, 21.85], [2.3, 8.082, 19.171], [5.954, 4.368, 16.265], [4.037, 9.487, 21.857], [2.334, 9.303, 17.47], [0.539, 2.762, 23.261], [4.001, 1.546, 19.487], [9.29, 6.712, 23.608], [0.705, 1.585, 19.561], [9.289, 5.343, 22.14], [2.288, 5.35, 22.145], [3.976, 6.754, 19.49], [3.889, 10.477, 18.101], [5.792, 3.909, 23.679], [4.392, 2.676, 17.573], [2.331, 0.445, 20.14], [5.787, 6.715, 23.607], [0.541, 1.514, 21.674], [7.539, 2.76, 23.257], [2.282, 5.728, 20.12], [7.305, 0.382, 17.917], [9.288, 9.153, 23.666], [0.77, 0.142, 18.07], [9.186, 4.4, 18.238], [9.29, 0.099, 22.15], [5.462, 7.001, 15.228], [7.537, 6.756, 21.653], [2.524, 3.784, 17.254], [5.894, 9.046, 12.822], [8.292, 7.778, 13.501], [9.927, 7.342, 12.906], [7.131, 5.984, 15.906], [0.838, 2.61, 16.961], [1.8, 9.052, 14.042], [5.082, 2.893, 15.848], [7.287, 0.262, 15.551], [1.637, 10.421, 15.69], [2.546, 4.316, 14.208], [9.595, 2.824, 19.424], [5.627, 9.464, 16.131], [0.446, 0.981, 16.422], [6.154, 1.805, 15.141], [1.113, 3.408, 13.811], [7.998, 10.39, 13.182], [4.42, 7.898, 17.653], [9.348, 0.324, 16.182], [9.247, 9.578, 18.137], [0.401, 7.288, 14.386]]}, "structure_after_r2SCAN": {"cell_angstrom": [10.5, 10.5, 29.0], "elements": "O O Si Si Si Si O Si O O O Si O O O O O O O O Si Si Si Si O O O O O O O Si O O O O O O Si O Si O O O Si Si Si Si O O Si Si Si O O O Si O O O O O O Si Si Si O O O O O O Hf O O O Hf O Hf O O Hf Hf O Hf O O O O Hf O Hf Hf O O O O O O O O O O O O O O O O Hf O O Hf Hf O Hf O O O O Hf Hf Hf O Hf Hf Hf Hf O O O O O O Hf O O O O Hf Hf O O Hf O O Al Lu O Lu Al Lu O Al O O Al O O O O O Lu O", "tags": "01000011111001110101001001000010001001101101101111101111101100010011000011211122222122212221112211222121211111121222211212121221121122211211212111111111111111111111", "positions_angstrom": [[1.488, 1.186, 7.12], [3.368, 1.426, 9.926], [5.208, 3.607, 6.464], [2.001, 6.512, 8.685], [0.108, 1.765, 7.814], [2.524, 10.424, 6.894], [0.287, 3.838, 11.334], [8.424, 1.133, 12.07], [1.635, 1.721, 11.84], [2.194, 5.257, 15.513], [7.159, 2.137, 11.966], [10.142, 4.735, 8.114], [2.964, 9.984, 8.413], [10.141, 8.791, 9.661], [4.741, 9.566, 10.384], [3.256, 8.42, 15.493], [0.076, 7.246, 5.32], [7.909, 8.568, 11.052], [6.92, 10.474, 6.332], [3.273, 5.104, 12.689], [5.449, 0.636, 6.666], [6.545, 5.991, 6.606], [4.534, 5.477, 11.779], [3.738, 6.014, 6.329], [5.057, 3.62, 8.08], [6.696, 3.826, 10.032], [7.717, 6.801, 5.85], [5.443, 2.107, 5.987], [2.614, 6.814, 5.496], [1.752, 9.341, 5.962], [1.935, 7.382, 10.089], [5.653, 4.68, 9.144], [9.348, 0.839, 7.305], [1.266, 7.563, 7.689], [5.781, 4.551, 12.383], [9.539, 5.99, 7.294], [3.376, 6.123, 7.914], [3.352, 9.065, 12.572], [9.59, 4.858, 11.013], [9.103, 8.836, 6.435], [4.862, 8.118, 15.755], [0.58, 1.688, 9.385], [10.342, 3.314, 7.334], [9.686, 1.866, 12.748], [6.946, 3.716, 11.614], [9.23, 7.217, 6.25], [1.806, 1.141, 10.347], [7.52, 8.854, 12.596], [4.471, 5.092, 10.182], [9.217, 4.62, 9.447], [0.549, 2.738, 12.47], [4.172, 0.146, 9.291], [4.659, 8.68, 11.78], [8.332, 4.455, 11.966], [9.983, 6.324, 11.48], [0.46, 8.667, 12.127], [0.979, 8.643, 10.571], [7.96, 9.428, 8.53], [1.714, 10.054, 10.513], [8.764, 0.449, 10.631], [6.523, 4.466, 6.038], [3.907, 4.44, 5.901], [3.986, 0.092, 6.146], [8.699, 9.454, 9.952], [1.427, 7.761, 6.072], [8.323, 10.082, 7.103], [3.566, 3.262, 15.137], [4.828, 7.068, 11.647], [5.176, 6.732, 6.139], [1.083, 5.178, 8.725], [6.45, 5.825, 8.256], [5.37, 0.556, 8.286], [7.798, 1.683, 19.21], [5.988, 5.561, 19.669], [7.772, 4.226, 21.54], [9.433, 5.334, 15.918], [6.022, 9.453, 18.073], [9.465, 0.357, 19.628], [7.772, 8.007, 22.919], [0.777, 6.76, 21.338], [4.272, 4.232, 21.55], [6.022, 5.343, 21.824], [4.27, 8.01, 22.925], [0.87, 5.321, 17.8], [6.022, 0.098, 21.832], [0.772, 4.231, 21.55], [9.522, 1.461, 23.312], [6.016, 0.3, 19.674], [2.521, 1.466, 23.319], [4.272, 2.762, 22.943], [6.022, 1.463, 23.31], [0.882, 6.881, 19.212], [7.787, 7.024, 19.236], [2.58, 2.837, 18.927], [2.522, 9.158, 23.356], [2.522, 3.91, 23.363], [9.433, 5.507, 19.602], [4.116, 5.195, 17.842], [9.518, 3.906, 23.361], [0.775, 9.485, 21.54], [4.264, 1.513, 21.356], [9.632, 7.993, 19.347], [2.52, 6.716, 23.303], [5.964, 2.78, 19.497], [7.77, 1.508, 21.354], [7.712, 8.265, 17.552], [0.694, 8.002, 17.11], [6.002, 8.073, 19.533], [7.793, 3.11, 17.75], [6.005, 4.217, 18.086], [7.621, 5.63, 17.722], [4.26, 6.761, 21.339], [0.616, 6.343, 15.946], [0.774, 8.008, 22.924], [6.024, 9.154, 23.351], [2.522, 0.104, 21.837], [7.772, 9.481, 21.533], [2.543, 8.097, 18.884], [6.132, 4.362, 15.955], [4.27, 9.485, 21.54], [2.528, 9.387, 17.267], [0.772, 2.761, 22.944], [4.248, 1.545, 19.197], [9.523, 6.711, 23.292], [0.93, 1.646, 19.255], [9.522, 5.342, 21.824], [2.522, 5.348, 21.828], [4.213, 6.756, 19.198], [4.144, 10.475, 17.808], [6.025, 3.908, 23.362], [4.6, 2.682, 17.316], [2.549, 0.447, 19.803], [6.02, 6.714, 23.29], [0.774, 1.513, 21.357], [7.772, 2.759, 22.94], [2.512, 5.741, 19.805], [7.524, 0.368, 17.635], [9.521, 9.151, 23.349], [0.96, 0.175, 17.796], [9.418, 4.357, 17.935], [9.523, 0.098, 21.833], [5.585, 6.981, 14.944], [7.77, 6.755, 21.336], [2.735, 3.841, 17.078], [5.95, 9.05, 12.725], [8.329, 7.759, 13.486], [9.968, 7.378, 12.825], [7.323, 5.99, 15.58], [0.928, 2.668, 16.886], [1.869, 9.109, 13.914], [5.222, 2.897, 15.576], [7.458, 0.317, 15.379], [1.853, 10.556, 15.461], [2.611, 4.284, 14.07], [9.765, 2.831, 19.211], [5.837, 9.44, 15.851], [0.625, 1.066, 16.186], [6.285, 1.811, 14.857], [1.132, 3.395, 13.788], [8.072, 10.363, 13.088], [4.705, 7.85, 17.391], [9.568, 0.358, 15.895], [9.475, 9.556, 17.856], [0.517, 7.331, 14.227]]}, "run_times": ["melt and quench of 2 cells with the learned potential PET-MAD, 64 runs (164 atoms): 1,995 to 9,779 s each on 4 vCPUs (AMD EPYC, Intel Xeon).", "r²SCAN relaxation, 128 runs (164 atoms): 112 to 1,323 s each on 16 vCPUs (AMD EPYC, Intel Xeon).", "HSE06 single point, 4 runs (164 atoms): 465 to 847 s each on 16 vCPUs (AMD EPYC, Intel Xeon)."]}